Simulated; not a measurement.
{"formula": "Mn2AtBr3", "space_group": "P-3m1", "property": "band gap", "method": {"name": "HSE06, without phonons or spin–orbit coupling, but for the values that name the coupling", "program": "dft", "known_error": "In our tests on 44 magnetic insulators of 3d metals, HSE06 missed the measured gap, mostly an edge of absorption, by 0.7 eV on average, and was usually too wide."}, "notes": ["Whether the gap is direct is judged in the zone of the magnetic cell, which is twice as large as the crystal's primitive cell and folds its bands.", "Excitations within a partly filled d shell can absorb light far below this gap.", "That is with the moments along c, and is only an estimate, since a magnet's band edges may be other states in the two methods.", "The remaining notes are on the crystal's structure and ground state.", "Nearly all the compounds of At from which the hull is built are copies of like elements' compounds, so a missing competing phase is likelier than usual.", "Spin–orbit coupling, left out unless a result names it, is strong in At. In our r²SCAN tests it raised four astatides' formation energies by 0.2 eV per At atom, lowered KAtF₄'s by as much, and narrowed the astatides' gaps by up to 0.9 eV.", "r²SCAN+U+rVV10 can choose the wrong magnetic order, or give one to a crystal that really has none."], "caution": "The crystal's structure or ground state is in some doubt; see the notes after the results.", "structure": {"cell": {"a": 7.909, "c": 6.603}, "sites": [["Mn", "1a", 0, 0, 0], ["Mn", "3e", 0.5, 0, 0], ["At", "2d", "1/3", "2/3", 0.2845], ["Br", "6i", 0.1664, 0.8336, 0.7766]], "relaxed_in": "r²SCAN+U+rVV10 (U = 1.7 eV on Mn)", "starting_structure": "a guess, made by putting other elements into another crystal's structure, with its cell estimated from like compounds, by learned potentials and a fit to DFT's volumes"}, "values": {"band_gap_eV": 3.31, "gap_type": "direct", "least_direct_gap_eV": 3.31, "band_gap_with_spin_orbit_eV": 2.73, "sizes_of_the_largest_moments_within_atomic_spheres_μB": {"Mn": 4.59}}, "ground_state": {"method": "r²SCAN+U+rVV10", "program": "dft", "energy_above_hull_meV_per_atom": 0, "band_gap_eV": 2.82, "band_gap_with_spin_orbit_eV": 2.25, "magnetic_order": "antiferromagnetic"}, "notes_on_the_results": {"notes": ["The gap with spin–orbit coupling is HSE06's, less the 0.58 eV that the coupling takes from the gap in r²SCAN+U+rVV10 on this structure.", "The remaining notes are on the crystal's structure and ground state.", "The ground state's band edges weren't searched for again with spin–orbit coupling, so its gap with that may be too wide."]}, "run_times": {"this_property": ["HSE06 single point with band energies (24 atoms, 18 k-points, bands at 2 k-points, spin-polarised): 2.2 min on 32 vCPUs (Intel Xeon).", "PBEsol+U single point (24 atoms, 9 k-points, spin-polarised): 26 s on 4 vCPUs (Intel Xeon).", "HSE06 single point (24 atoms, 18 k-points, spin-polarised): 47 s on 32 vCPUs (Intel Xeon).", "Together these used 97 vCPU-minutes."]}}